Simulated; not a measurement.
{"formula": "WRhPd", "space_group": "Cmcm", "property": "Bader charges", "method": {"name": "r²SCAN, with Bader's analysis of the density", "program": "our DFT code", "known_error": "In our tests on over 100 crystals, our DFT code's and VASP's mean charges of an element differed by 0.01 e in the median, and by about 0.3 e at most, in perchlorates, where our DFT code's match a calculation with all the electrons."}, "notes": ["A Bader charge is not an oxidation state: in a salt it's usually smaller, and in an alloy it also counts how the atoms share the space.", "Our own script averages the atoms' charges, and gives any maximum of the density on a bond between two like atoms of a non-metal or metalloid to those atoms.", "Electrons between the atoms, as in an electride, count as an atom's unless the density has a maximum there.", "The values leave out spin–orbit coupling."], "structure": {"cell": {"a": 2.751, "b": 14.336, "c": 4.427}, "sites": [["W", "4c", 0, 0.1084, 0.25], ["Rh", "4c", 0, 0.4461, 0.25], ["Pd", "4c", 0, 0.7768, 0.25]], "relaxed_in": "r²SCAN", "starting_structure": "a calculated one from the Alexandria database"}, "values": {"mean_charges_e": {"W": 0.91, "Rh": -0.56, "Pd": -0.35}, "mean_basin_volumes_Å3": {"W": 13.8, "Rh": 14.9, "Pd": 14.9}}, "ground_state": {"method": "r²SCAN", "program": "our DFT code", "energy_above_hull_meV_per_atom": 15, "magnetic_order": "none"}, "run_times": {"this_property": ["Our DFT code, r²SCAN single point with Bader charges (6 atoms, 1,080 k-points): 24 s on 4 vCPUs (AMD EPYC)."]}}